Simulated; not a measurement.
{"material": "Ag(001) on MoSi-ended Mo₅Si₃(110) (W₅Si₃ structure)", "family": "metal films on silicides and a germanide", "design": {"metal": "Ag(001)", "substrate": "Mo5Si3(110):MoSi"}, "interface": "Ag(001) on MoSi-ended Mo₅Si₃(110) (W₅Si₃ structure)", "metal_structure": "fcc", "model": "A clean film on a clean face, at 0 K. It is strained to a common cell with at least six of its atoms to a layer, and never to a smaller one or a multiple of that, even where the two lattices match, so it usually meets the face at many different sites. The work of adhesion is the work to part them, or twice the metal's surface energy if that is less. The contact angle follows from it by the Young–Dupré equation.", "method": "r²SCAN+rVV10 with PAW at 450 eV, in the DFT code. The learned potential PET-MAD searched for the face's reconstruction and the film's placing, and DFT relaxed the lowest that it found, with the ceramic's lower half held and the film's outer layers rigid. There is no dipole correction. Each material's crystal and surface energy, and an insulator's band edges, were calculated once beforehand, and aren't among this design's timed runs.", "check_against_measurements": {"summary": "No measurement of wetting was found for these crystals, so the values are unchecked. On insulating oxides and halides, the same method's changes were 0.73 J/m² off, against 0.84 for predicting none.", "properties": {}}, "known_limit": "The work to part is the strained film's, while the metal's surface energy is the unstrained one. The contact angle, the cap on the work of adhesion and any interface energy therefore mix the two, and may be biased where the strain changes the film's area by over 5%, as it does in this cell. The size of that bias wasn't calculated.", "warnings": ["This face's ending names its highest atoms, or an ionic crystal's highest cation, which needn't make up its whole outer plane."], "work_of_adhesion_J_per_m2": 2.59, "work_to_part_J_per_m2": 2.67, "work_to_part_before_sides_relax_J_per_m2": 2.95, "work_to_part_by_PET_MAD_J_per_m2": 2.07, "given_back_as_sides_relax_J_per_m2": {"film": 0.19, "ceramic": 0.08}, "contact_angle_degrees": 0, "metal_surface_energy_J_per_m2": 1.29, "ceramic_surface_energy_mean_of_both_faces_J_per_m2": 2.82, "first_layer_above_highest_ceramic_atom_angstrom": 2.05, "first_layer_to_nearest_ceramic_atom": {"Ag–Mo": {"least_angstrom": 2.64, "mean_angstrom": 2.86, "film_atoms": 17, "film_atoms_near_the_least": 15, "near_means_within_angstrom": 0.35}, "Ag–Si": {"least_angstrom": 2.49, "mean_angstrom": 3.2, "film_atoms": 17, "film_atoms_near_the_least": 6, "near_means_within_angstrom": 0.35}}, "in_the_top_angstrom_of_a_cell_of_the_bare_face": "1 Si and 2 Mo", "area_angstrom2": 133.0, "film_principal_strains": [-0.0156, -0.0433], "angle_as_laid_between_film_shortest_in_plane_bond_and_face_shortest_repeat_degrees": 8.3, "k_mesh": [3, 2, 1], "crystals": ["Mo₅Si₃ is indexed in I4/mcm, with a = 9.626 Å, c = 4.884 Å, as DFT relaxed it. It started from the Crystallography Open Database's entry 1537674, which PET-MAD relaxed first."], "structure_relaxed_by_PET_MAD": {"cell_angstrom": [[8.88, -4.597, 0.0], [2.284, 13.79, 0.0], [0.0, 0.0, 32.116]], "elements": ["Mo", "Mo", "Mo", "Mo", "Mo", "Mo", "Mo", "Mo", "Si", "Si", "Si", "Si", "Mo", "Mo", "Mo", "Mo", "Mo", "Mo", "Mo", "Mo", "Mo", "Mo", "Mo", "Mo", "Mo", "Mo", "Mo", "Mo", "Si", "Si", "Si", "Si", "Si", "Si", "Si", "Si", "Mo", "Mo", "Mo", "Mo", "Mo", "Mo", "Mo", "Mo", "Si", "Si", "Si", "Si", "Mo", "Mo", "Mo", "Mo", "Mo", "Mo", "Mo", "Mo", "Si", "Si", "Si", "Si", "Si", "Si", "Si", "Si", "Mo", "Mo", "Mo", "Mo", "Mo", "Mo", "Mo", "Mo", "Si", "Si", "Si", "Si", "Mo", "Mo", "Mo", "Mo", "Mo", "Mo", "Mo", "Mo", "Mo", "Mo", "Mo", "Mo", "Mo", "Mo", "Mo", "Mo", "Si", "Si", "Si", "Si", "Si", "Si", "Si", "Si", "Mo", "Mo", "Mo", "Mo", "Mo", "Mo", "Mo", "Mo", "Si", "Si", "Si", "Si", "Mo", "Mo", "Mo", "Mo", "Mo", "Mo", "Mo", "Mo", "Si", "Si", "Si", "Si", "Si", "Si", "Si", "Si", "Ag", "Ag", "Ag", "Ag", "Ag", "Ag", "Ag", "Ag", "Ag", "Ag", "Ag", "Ag", "Ag", "Ag", "Ag", "Ag", "Ag", "Ag", "Ag", "Ag", "Ag", "Ag", "Ag", "Ag", "Ag", "Ag", "Ag", "Ag", "Ag", "Ag", "Ag", "Ag", "Ag", "Ag", "Ag", "Ag", "Ag", "Ag", "Ag", "Ag", "Ag", "Ag", "Ag", "Ag", "Ag", "Ag", "Ag", "Ag", "Ag", "Ag", "Ag", "Ag", "Ag", "Ag", "Ag", "Ag", "Ag", "Ag", "Ag", "Ag", "Ag", "Ag", "Ag", "Ag", "Ag", "Ag", "Ag", "Ag"], "positions_angstrom": [[2.913, 6.161, 17.92], [4.349, 1.582, 17.973], [10.105, 6.199, 17.96], [5.941, -3.023, 17.961], [9.28, 0.706, 17.972], [1.839, 0.726, 17.925], [7.7, 5.301, 17.958], [5.837, 9.865, 17.962], [9.657, 3.362, 18.023], [2.382, 3.447, 17.989], [7.969, 8.028, 18.088], [3.983, -1.08, 18.028], [7.414, 2.614, 17.023], [8.981, -1.902, 17.07], [5.766, 7.175, 17.082], [4.03, 11.853, 17.106], [3.014, 8.828, 17.105], [4.65, 4.206, 17.054], [10.161, 8.907, 17.088], [6.214, -0.313, 17.025], [10.056, 2.31, 15.645], [2.763, 2.304, 15.644], [8.392, 6.912, 15.672], [4.399, -2.291, 15.673], [9.241, 4.589, 15.67], [1.987, 4.589, 15.641], [7.534, 9.175, 15.673], [3.578, -0.014, 15.647], [3.751, 6.527, 15.646], [5.354, 1.924, 15.692], [2.081, 11.134, 15.666], [6.991, -2.66, 15.701], [8.277, 0.375, 15.692], [1.003, 0.37, 15.651], [6.649, 4.957, 15.697], [4.962, 9.557, 15.669], [3.003, 8.849, 14.331], [4.654, 4.243, 14.343], [10.202, 8.868, 14.332], [6.274, -0.333, 14.35], [7.36, 2.63, 14.348], [8.981, -1.945, 14.346], [5.722, 7.218, 14.33], [4.04, 11.833, 14.332], [9.617, 3.445, 13.364], [2.378, 3.444, 13.358], [7.962, 8.041, 13.369], [4.021, -1.154, 13.366], [9.156, 0.69, 13.277], [1.919, 0.698, 13.266], [7.523, 5.28, 13.285], [5.865, 9.883, 13.275], [2.841, 6.194, 13.265], [4.482, 1.605, 13.278], [10.062, 6.202, 13.275], [6.118, -2.985, 13.288], [4.348, 8.044, 12.264], [5.996, 3.448, 12.264], [2.69, 12.644, 12.264], [7.637, -1.147, 12.265], [5.174, 5.745, 12.263], [6.818, 1.151, 12.264], [3.521, 10.345, 12.264], [8.462, -3.442, 12.265], [2.007, 8.502, 11.251], [3.656, 3.906, 11.251], [9.238, 8.502, 11.251], [5.305, -0.691, 11.251], [8.334, 2.99, 11.251], [1.102, 2.99, 11.251], [6.685, 7.586, 11.251], [5.036, 12.183, 11.251], [1.554, 5.746, 11.127], [3.203, 1.149, 11.127], [8.786, 5.746, 11.127], [7.137, 10.343, 11.127], [8.165, 0.335, 10.202], [0.934, 0.335, 10.202], [6.516, 4.931, 10.202], [4.867, 9.528, 10.202], [3.824, 6.56, 10.202], [5.474, 1.964, 10.202], [2.176, 11.157, 10.202], [7.123, -2.633, 10.202], [9.193, 4.611, 8.844], [1.962, 4.611, 8.844], [7.544, 9.207, 8.844], [3.611, 0.014, 8.844], [1.148, 6.881, 8.844], [2.796, 2.284, 8.844], [8.379, 6.881, 8.844], [6.73, 11.478, 8.844], [2.873, 8.813, 8.858], [4.522, 4.216, 8.858], [10.104, 8.813, 8.858], [6.171, -0.381, 8.858], [7.468, 2.679, 8.858], [9.117, -1.918, 8.858], [5.819, 7.275, 8.858], [4.17, 11.872, 8.858], [3.779, 6.544, 7.512], [5.428, 1.947, 7.512], [2.13, 11.14, 7.512], [7.077, -2.65, 7.512], [8.211, 0.352, 7.512], [0.98, 0.352, 7.512], [6.562, 4.948, 7.512], [4.913, 9.545, 7.512], [1.555, 5.746, 6.442], [3.204, 1.149, 6.442], [8.787, 5.746, 6.442], [7.138, 10.343, 6.442], [8.347, 2.994, 6.526], [1.115, 2.994, 6.526], [6.698, 7.591, 6.526], [5.049, 12.187, 6.526], [1.994, 8.498, 6.526], [3.643, 3.901, 6.526], [9.226, 8.498, 6.526], [5.292, -0.696, 6.526], [5.17, 5.746, 5.5], [6.819, 1.149, 5.5], [3.521, 10.343, 5.5], [8.468, -3.448, 5.5], [4.346, 8.044, 5.5], [5.995, 3.448, 5.5], [2.697, 12.641, 5.5], [7.644, -1.149, 5.5], [1.118, 2.858, 20.139], [5.277, 1.63, 20.479], [3.755, 4.012, 20.106], [2.124, 6.384, 20.455], [8.457, 0.625, 20.508], [7.466, 3.174, 19.985], [6.008, 5.584, 20.128], [4.532, 7.827, 19.776], [3.561, 10.337, 19.826], [10.02, 4.384, 20.297], [8.68, 6.825, 20.34], [7.309, 9.21, 20.338], [6.01, 11.659, 20.306], [2.717, 0.456, 20.434], [11.415, 8.22, 19.792], [10.009, 10.5, 20.072], [6.266, -0.904, 19.968], [0.627, 0.883, 22.327], [4.426, -0.272, 22.478], [3.155, 2.274, 22.448], [1.694, 4.573, 22.466], [8.077, -1.386, 22.381], [6.857, 1.131, 22.607], [5.638, 3.641, 22.373], [4.218, 5.979, 22.342], [2.979, 8.411, 22.368], [9.298, 2.531, 22.487], [8.062, 4.967, 22.367], [6.697, 7.36, 22.398], [5.37, 9.772, 22.341], [4.146, 12.238, 22.365], [10.635, 6.278, 22.335], [9.325, 8.698, 22.373], [7.947, 11.077, 22.363], [1.175, 2.752, 24.579], [4.966, 1.67, 24.579], [3.668, 4.104, 24.579], [2.37, 6.538, 24.579], [8.757, 0.589, 24.579], [7.459, 3.022, 24.579], [6.161, 5.456, 24.579], [4.862, 7.89, 24.579], [3.564, 10.323, 24.579], [9.952, 4.374, 24.579], [8.653, 6.808, 24.579], [7.355, 9.242, 24.579], [6.056, 11.675, 24.579], [2.474, 0.318, 24.579], [11.146, 8.16, 24.579], [9.848, 10.594, 24.579], [6.265, -0.763, 24.579], [0.578, 0.859, 26.616], [4.369, -0.222, 26.616], [3.071, 2.211, 26.616], [1.772, 4.645, 26.616], [8.16, -1.304, 26.616], [6.862, 1.13, 26.616], [5.564, 3.563, 26.616], [4.265, 5.997, 26.616], [2.967, 8.43, 26.616], [9.355, 2.482, 26.616], [8.056, 4.915, 26.616], [6.758, 7.349, 26.616], [5.459, 9.782, 26.616], [4.161, 12.216, 26.616], [10.549, 6.267, 26.616], [9.25, 8.701, 26.616], [7.952, 11.134, 26.616]]}, "structure_relaxed_by_DFT": {"cell_angstrom": [[8.88, -4.597, 0.0], [2.284, 13.79, 0.0], [0.0, 0.0, 32.116]], "elements": ["Mo", "Mo", "Mo", "Mo", "Mo", "Mo", "Mo", "Mo", "Si", "Si", "Si", "Si", "Mo", "Mo", "Mo", "Mo", "Mo", "Mo", "Mo", "Mo", "Mo", "Mo", "Mo", "Mo", "Mo", "Mo", "Mo", "Mo", "Si", "Si", "Si", "Si", "Si", "Si", "Si", "Si", "Mo", "Mo", "Mo", "Mo", "Mo", "Mo", "Mo", "Mo", "Si", "Si", "Si", "Si", "Mo", "Mo", "Mo", "Mo", "Mo", "Mo", "Mo", "Mo", "Si", "Si", "Si", "Si", "Si", "Si", "Si", "Si", "Mo", "Mo", "Mo", "Mo", "Mo", "Mo", "Mo", "Mo", "Si", "Si", "Si", "Si", "Mo", "Mo", "Mo", "Mo", "Mo", "Mo", "Mo", "Mo", "Mo", "Mo", "Mo", "Mo", "Mo", "Mo", "Mo", "Mo", "Si", "Si", "Si", "Si", "Si", "Si", "Si", "Si", "Mo", "Mo", "Mo", "Mo", "Mo", "Mo", "Mo", "Mo", "Si", "Si", "Si", "Si", "Mo", "Mo", "Mo", "Mo", "Mo", "Mo", "Mo", "Mo", "Si", "Si", "Si", "Si", "Si", "Si", "Si", "Si", "Ag", "Ag", "Ag", "Ag", "Ag", "Ag", "Ag", "Ag", "Ag", "Ag", "Ag", "Ag", "Ag", "Ag", "Ag", "Ag", "Ag", "Ag", "Ag", "Ag", "Ag", "Ag", "Ag", "Ag", "Ag", "Ag", "Ag", "Ag", "Ag", "Ag", "Ag", "Ag", "Ag", "Ag", "Ag", "Ag", "Ag", "Ag", "Ag", "Ag", "Ag", "Ag", "Ag", "Ag", "Ag", "Ag", "Ag", "Ag", "Ag", "Ag", "Ag", "Ag", "Ag", "Ag", "Ag", "Ag", "Ag", "Ag", "Ag", "Ag", "Ag", "Ag", "Ag", "Ag", "Ag", "Ag", "Ag", "Ag"], "positions_angstrom": [[2.926, 6.179, 17.875], [4.294, 1.553, 17.929], [10.127, 6.232, 17.912], [5.922, -3.032, 17.909], [9.33, 0.744, 17.93], [1.821, 0.715, 17.879], [7.722, 5.331, 17.906], [5.814, 9.853, 17.914], [9.666, 3.388, 17.984], [2.379, 3.453, 17.937], [7.967, 8.038, 18.036], [3.968, -1.092, 17.991], [7.421, 2.624, 16.969], [8.971, -1.909, 17.037], [5.751, 7.175, 17.041], [3.999, 11.838, 17.075], [3.048, 8.838, 17.078], [4.664, 4.211, 17.021], [10.183, 8.906, 17.049], [6.208, -0.326, 16.973], [10.064, 2.313, 15.623], [2.764, 2.302, 15.613], [8.39, 6.911, 15.648], [4.401, -2.293, 15.645], [9.241, 4.588, 15.641], [1.989, 4.59, 15.609], [7.539, 9.173, 15.649], [3.573, -0.02, 15.626], [3.744, 6.519, 15.604], [5.337, 1.921, 15.679], [2.071, 11.116, 15.62], [6.985, -2.67, 15.674], [8.296, 0.372, 15.679], [1.013, 0.374, 15.605], [6.657, 4.964, 15.671], [4.974, 9.562, 15.623], [2.998, 8.847, 14.32], [4.651, 4.242, 14.336], [10.198, 8.865, 14.319], [6.275, -0.328, 14.344], [7.362, 2.625, 14.344], [8.986, -1.944, 14.338], [5.727, 7.221, 14.318], [4.046, 11.834, 14.319], [9.619, 3.448, 13.364], [2.378, 3.446, 13.354], [7.962, 8.044, 13.368], [4.019, -1.151, 13.366], [9.14, 0.686, 13.27], [1.905, 0.698, 13.241], [7.508, 5.27, 13.278], [5.849, 9.879, 13.248], [2.852, 6.196, 13.241], [4.496, 1.612, 13.271], [10.074, 6.208, 13.247], [6.13, -2.973, 13.28], [4.349, 8.042, 12.256], [5.999, 3.446, 12.257], [2.694, 12.643, 12.256], [7.639, -1.149, 12.258], [5.177, 5.742, 12.257], [6.819, 1.148, 12.257], [3.521, 10.342, 12.256], [8.462, -3.445, 12.258], [2.007, 8.502, 11.251], [3.656, 3.906, 11.251], [9.238, 8.502, 11.251], [5.305, -0.691, 11.251], [8.334, 2.99, 11.251], [1.102, 2.99, 11.251], [6.685, 7.586, 11.251], [5.036, 12.183, 11.251], [1.554, 5.746, 11.127], [3.203, 1.149, 11.127], [8.786, 5.746, 11.127], [7.137, 10.343, 11.127], [8.165, 0.335, 10.202], [0.934, 0.335, 10.202], [6.516, 4.931, 10.202], [4.867, 9.528, 10.202], [3.824, 6.56, 10.202], [5.474, 1.964, 10.202], [2.176, 11.157, 10.202], [7.123, -2.633, 10.202], [9.193, 4.611, 8.844], [1.962, 4.611, 8.844], [7.544, 9.207, 8.844], [3.611, 0.014, 8.844], [1.148, 6.881, 8.844], [2.796, 2.284, 8.844], [8.379, 6.881, 8.844], [6.73, 11.478, 8.844], [2.873, 8.813, 8.858], [4.522, 4.216, 8.858], [10.104, 8.813, 8.858], [6.171, -0.381, 8.858], [7.468, 2.679, 8.858], [9.117, -1.918, 8.858], [5.819, 7.275, 8.858], [4.17, 11.872, 8.858], [3.779, 6.544, 7.512], [5.428, 1.947, 7.512], [2.13, 11.14, 7.512], [7.077, -2.65, 7.512], [8.211, 0.352, 7.512], [0.98, 0.352, 7.512], [6.562, 4.948, 7.512], [4.913, 9.545, 7.512], [1.555, 5.746, 6.442], [3.204, 1.149, 6.442], [8.787, 5.746, 6.442], [7.138, 10.343, 6.442], [8.347, 2.994, 6.526], [1.115, 2.994, 6.526], [6.698, 7.591, 6.526], [5.049, 12.187, 6.526], [1.994, 8.498, 6.526], [3.643, 3.901, 6.526], [9.226, 8.498, 6.526], [5.292, -0.696, 6.526], [5.17, 5.746, 5.5], [6.819, 1.149, 5.5], [3.521, 10.343, 5.5], [8.468, -3.448, 5.5], [4.346, 8.044, 5.5], [5.995, 3.448, 5.5], [2.697, 12.641, 5.5], [7.644, -1.149, 5.5], [1.106, 2.864, 20.053], [5.312, 1.637, 20.4], [3.751, 3.995, 20.02], [2.116, 6.387, 20.378], [8.435, 0.625, 20.439], [7.48, 3.179, 19.864], [5.98, 5.559, 20.023], [4.536, 7.828, 19.716], [3.556, 10.335, 19.748], [10.02, 4.41, 20.227], [8.676, 6.827, 20.261], [7.309, 9.216, 20.258], [6.005, 11.641, 20.234], [2.734, 0.463, 20.352], [11.428, 8.224, 19.734], [10.026, 10.513, 19.966], [6.265, -0.906, 19.864], [0.635, 0.875, 22.233], [4.427, -0.27, 22.382], [3.161, 2.278, 22.35], [1.688, 4.573, 22.368], [8.082, -1.395, 22.297], [6.856, 1.13, 22.527], [5.637, 3.648, 22.289], [4.207, 5.981, 22.25], [2.976, 8.42, 22.278], [9.296, 2.533, 22.391], [8.055, 4.966, 22.277], [6.692, 7.352, 22.298], [5.372, 9.763, 22.26], [4.15, 12.231, 22.277], [10.631, 6.292, 22.258], [9.32, 8.706, 22.281], [7.951, 11.082, 22.275], [1.175, 2.752, 24.459], [4.966, 1.671, 24.459], [3.667, 4.104, 24.459], [2.369, 6.538, 24.459], [8.757, 0.589, 24.459], [7.458, 3.023, 24.459], [6.16, 5.456, 24.459], [4.862, 7.89, 24.459], [3.563, 10.324, 24.459], [9.951, 4.375, 24.459], [8.653, 6.808, 24.459], [7.354, 9.242, 24.459], [6.056, 11.676, 24.459], [2.473, 0.319, 24.459], [11.145, 8.16, 24.459], [9.847, 10.594, 24.459], [6.264, -0.763, 24.459], [0.578, 0.86, 26.496], [4.369, -0.222, 26.496], [3.07, 2.212, 26.496], [1.772, 4.645, 26.496], [8.16, -1.304, 26.496], [6.861, 1.13, 26.496], [5.563, 3.564, 26.496], [4.264, 5.997, 26.496], [2.966, 8.431, 26.496], [9.354, 2.482, 26.496], [8.056, 4.916, 26.496], [6.757, 7.349, 26.496], [5.459, 9.783, 26.496], [4.16, 12.216, 26.496], [10.548, 6.268, 26.496], [9.25, 8.701, 26.496], [7.951, 11.135, 26.496]]}, "work_of_adhesion_is_capped": "The calculated work to part is larger than the metal's own work of cohesion, so the work of adhesion is the latter. The work to part is the interface's, and a margin of under about 0.1 J/m² doesn't settle which would break first.", "run_times": ["search of a film's placings with PET-MAD (196 atoms): 147 s on 16 vCPUs (AMD EPYC).", "r²SCAN+rVV10 relaxation of a slab (196 atoms): 533 s on 60 vCPUs (AMD EPYC).", "r²SCAN+rVV10 relaxation of a slab, 4 runs (68 to 128 atoms): 69 to 918 s each on 16 vCPUs (AMD EPYC, Intel Xeon)."]}